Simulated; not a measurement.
{"formula": "MnRhTiS4", "space_group": "Cm", "property": "phonon spectrum", "method": {"name": "harmonic phonons by finite displacements in r²SCAN", "program": "The DFT code for the forces and phonopy 4.13 for the dynamical matrices, with our own scripts for the force constants, their interpolation and the sums", "known_error": "In our tests on crystals that r²SCAN makes magnetic metals, the highest optical frequency at Γ, without any longitudinal shift, was typically 4% from the measured one and at worst 19% (12 crystals), but it gave a stable ferromagnet (hcp Co) a large imaginary mode in two programs. Those tests had phonopy's usual interpolation, and not this one, which hasn't been tested against measurement. It's least sure for the softest sound waves, which it can make too stiff or too soft, and so for the displacements, above all in layers, chains or molecules."}, "notes": ["The force constants are from frozen waves at 6 distinct wavevectors, on a superlattice that is at least 6 Å across.", "The electrons are smeared by 0.15 eV, which weakens any anomaly that comes from the Fermi surface.", "On a superlattice under 10 Å across the displacements may be off by 5% or more, since it has few of the long waves on which they rest.", "The sums over the modes are given whether or not the crystal survives to each temperature, and leave out anharmonicity, thermal expansion, the electrons' part and the spins' part.", "The forces are those of its calculated ferrimagnetic order at 0 K.", "The k-points can move a metal's low modes far: in our tests a denser mesh raised one by half in one metal, and made a large imaginary one real in another.", "An instability that the Fermi surface causes between the calculated wavevectors could be missed, as could a weak one to a uniform strain.", "The Debye temperature is that of a Debye spectrum with the same mean frequency, and can lie far from the usual one, which rests on the sound waves.", "Wavevectors q are in the reciprocal axes of the conventional cell.", "The remaining notes are on the crystal's structure and ground state.", "Without a U, r²SCAN can turn an insulating sulfide or selenide with moments into a metal, as r²SCAN did GaV₄S₈ in our tests, though most such metals had no gap in HSE06 either.", "r²SCAN can give a metal moments that are too large, or that the real one lacks, and can choose the wrong order."], "values": {"has_imaginary_modes": false, "highest_frequency_cm-1": 407, "optical_frequencies_at_gamma_cm-1": [102, 115, 129, 152, 170, 187, 205, 205, 227, 243, 254, 286, 298, 300, 312, 323, 371, 399], "frequencies_at_zone_boundary_cm-1": {"q = (1, 0, 0)": [50, 70, 89, 96, 106, 115, 148, 175, 182, 199, 210, 228, 248, 258, 290, 292, 300, 305, 312, 368, 407], "q = (1, 0, 1/2)": [64, 70, 92, 93, 106, 120, 128, 151, 194, 195, 220, 232, 254, 262, 279, 285, 297, 300, 302, 368, 398], "q = (0, 0, 1/2)": [72, 75, 81, 87, 105, 113, 146, 174, 178, 194, 212, 229, 250, 271, 279, 288, 293, 302, 304, 375, 397], "q = (1/2, 1/2, 0)": [80, 108, 121, 134, 138, 153, 160, 177, 179, 201, 229, 243, 257, 263, 267, 277, 302, 313, 326, 349, 381], "q = (1/2, 1/2, 1/2)": [95, 114, 131, 135, 142, 154, 160, 171, 189, 192, 219, 239, 250, 267, 282, 292, 310, 313, 327, 351, 382]}, "dispersion_cm-1": {"(ζ, 0, 0)": {"ζ = 0": [0, 0, 0, 102, 115, 129, 152, 170, 187, 205, 205, 227, 243, 254, 286, 298, 301, 312, 323, 371, 399], "ζ = 1/4*": [18, 22, 35, 101, 115, 126, 155, 168, 188, 204, 206, 227, 244, 254, 287, 297, 301, 311, 321, 370, 400], "ζ = 1/2*": [34, 43, 66, 97, 115, 118, 157, 165, 188, 202, 208, 227, 246, 255, 289, 294, 301, 308, 317, 369, 403], "ζ = 3/4*": [46, 61, 90, 92, 108, 115, 151, 171, 185, 200, 209, 228, 247, 257, 291, 291, 301, 306, 313, 368, 406], "ζ = 1": [50, 70, 89, 96, 106, 115, 148, 175, 182, 199, 210, 228, 248, 258, 290, 292, 300, 305, 312, 368, 407]}, "(0, ζ, 0)": {"ζ = 0": [0, 0, 0, 102, 115, 129, 152, 170, 187, 205, 205, 227, 243, 254, 286, 298, 301, 312, 323, 371, 399], "ζ = 1/4*": [61, 68, 112, 122, 129, 149, 158, 176, 182, 189, 216, 238, 254, 259, 280, 293, 298, 304, 323, 362, 386], "ζ = 1/2*": [82, 108, 121, 131, 145, 145, 160, 177, 185, 198, 229, 242, 256, 266, 268, 276, 302, 312, 325, 349, 381], "ζ = 3/4*": [86, 90, 106, 120, 127, 147, 152, 167, 183, 199, 232, 242, 255, 262, 278, 287, 293, 297, 319, 356, 391], "ζ = 1": [50, 70, 89, 96, 106, 115, 148, 175, 182, 199, 210, 228, 248, 258, 290, 292, 300, 305, 312, 368, 407]}, "(0, 0, ζ)": {"ζ = 0": [0, 0, 0, 102, 115, 129, 152, 170, 187, 205, 205, 227, 243, 254, 286, 298, 301, 312, 323, 371, 399], "ζ = 1/8*": [23, 24, 41, 101, 115, 120, 157, 169, 185, 203, 206, 227, 244, 256, 287, 295, 301, 311, 319, 372, 398], "ζ = 1/4*": [45, 46, 77, 97, 106, 114, 156, 169, 181, 200, 209, 228, 246, 261, 288, 290, 301, 306, 311, 373, 398], "ζ = 3/8*": [63, 64, 89, 91, 101, 114, 149, 172, 179, 196, 212, 229, 249, 268, 283, 288, 297, 302, 306, 374, 397], "ζ = 1/2": [72, 75, 81, 87, 105, 113, 146, 174, 178, 194, 212, 229, 250, 271, 279, 288, 293, 302, 304, 375, 397]}}, "density_of_states": {"bin_width_cm-1": 25, "percent_of_modes": [0, 1, 3, 7, 10, 9, 9, 9, 5, 8, 9, 12, 10, 1, 4, 4, 0]}, "mean_frequency_cm-1": 218, "mean_frequency_by_element_cm-1": {"Mn": 140, "Rh": 151, "Ti": 218, "S": 253}, "debye_temperature_of_the_mean_frequency_K": 417, "widest_gap_cm-1": 21, "branch_groups": [{"branches": 19, "range_cm-1": [0, 327], "kinetic_energy_percent": {"S": 56, "Mn": 16, "Rh": 16, "Ti": 13}}, {"branches": 2, "range_cm-1": [348, 407], "kinetic_energy_percent": {"S": 70, "Ti": 28}}], "zero_point_energy_meV_per_atom": 40.5, "vibrational_free_energy_meV_per_atom": {"50 K": 40, "100 K": 38, "200 K": 24, "298 K": 0, "600 K": -115, "1000 K": -326}, "vibrational_entropy_J_per_K_mol_atoms": {"50 K": 1.9, "100 K": 7.6, "200 K": 19.0, "298 K": 27.6, "600 K": 44.1, "1000 K": 56.6}, "isochoric_heat_capacity_J_per_K_mol_atoms": {"50 K": 4.5, "100 K": 12.4, "200 K": 20.1, "298 K": 22.5, "600 K": 24.3, "1000 K": 24.7}, "isochoric_specific_heat_at_298_K_J_per_g_K": 0.472, "mean_on_site_force_constant_N_per_m": {"Mn": 72, "Rh": 170, "Ti": 162, "S": 132}, "rms_displacement_along_one_axis_at_298_K_Å": {"Mn": 0.1, "Rh": 0.079, "Ti": 0.084, "S": 0.084}, "rms_displacement_along_one_axis_at_0_K_Å": {"Mn": 0.05, "Rh": 0.037, "Ti": 0.045, "S": 0.049}, "rms_displacement_by_axis_at_298_K_Å": {"Mn": {"a": 0.097, "b": 0.103, "c": 0.107}, "Rh": {"a": 0.081, "b": 0.075, "c": 0.083}, "Ti": {"a": 0.086, "b": 0.087, "c": 0.077}, "S": {"a": 0.087, "b": 0.083, "c": 0.082}}}, "structure": {"cell": {"a": 12.959, "b": 3.466, "c": 5.922, "beta": 115}, "sites": [["Mn", "2a", 0, 0, 0], ["Rh", "2a", 0.2566, 0, 0.2907], ["Ti", "2a", 0.7417, 0, 0.6902], ["S", "2a", 0.1157, 0, 0.4576], ["S", "2a", 0.3565, 0, 0.0141], ["S", "2a", 0.6401, 0, 0.9884], ["S", "2a", 0.8785, 0, 0.5364]], "relaxed_in": "r²SCAN", "starting_structure": "a calculated one from the Open Quantum Materials Database"}, "ground_state": {"method": "r²SCAN", "program": "dft", "energy_above_hull_meV_per_atom": 58, "magnetic_order": "ferrimagnetic"}, "notes_on_the_results": {"notes": ["For the interpolation, each force constant is shared among its pair's periodic images, with weights that fall as the seventh power of their distance, and the shares are then adjusted to meet Born and Huang's conditions of rotational invariance and zero stress. That leaves the modes at the superlattice's own wavevectors as they were calculated.", "The zone's boundary is listed only where a wave doubles the cell. The softest mode there has 49% of its kinetic energy on Rh, 36% on S and 15% on Ti, and moves the atoms mostly along b.", "The dispersion's lines are in the reciprocal axes of the conventional cell, and run from Γ up to the wave that doubles the primitive cell. A point with * is interpolated, which is least sure for the lowest branches, and can make a real mode imaginary, or an imaginary one real. On a superlattice under 10 Å across, a low mode with * can be off by half or more, as one was in our test of HfVGe."]}, "run_times": {"this_property": ["r²SCAN single point, 113 runs (spin-polarised): from 30 s (7 atoms, 840 k-points) to 2.1 min (14 atoms, 420 k-points) on 16 vCPUs (AMD EPYC), summing to 2.3 h.", "phonopy, phonon spectrum and thermal properties from given force constants (7 atoms): 1 s on 4 vCPUs (AMD EPYC).", "phonopy, phonon spectrum and thermal properties from given force constants (7 atoms): 2 s on 1 vCPU (Intel Xeon).", "phonopy, phonon density of states from given force constants (7 atoms): 1 s on 1 vCPU (Intel Xeon).", "phonopy, phonon dispersion from given force constants (7 atoms): 1 s on 1 vCPU (Intel Xeon).", "Together these used 36 vCPU-hours."]}}